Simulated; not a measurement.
{"material": "amorphous SiO₂/largely crystalline HfO₂ with an oxide layer of 75% Tm and 25% C", "family": "dipole layers between amorphous silica and largely crystalline hafnia", "design": {"dopant": "Tm", "codopant": "C", "share": 25}, "added_cations_1e14_per_cm2": {"C": 1.81, "Tm": 5.44}, "method": "Learned potentials made this structure. NEP89 quenched the two films, and PET-MAD relaxed them, and then, with every mass set to 25 u, melted the middle of the stack at 5000 K, held it at 3200 K for 4.5 ps, cooled it to 1400 K in 9 ps and then to 100 K, and relaxed it. r²SCAN in our DFT code at 500 eV (PAW, Γ point, dipole correction) then relaxed it for up to 12 steps, towards 0.12 eV/Å. Atoms tagged 0 stayed where the potentials put them, and those tagged 2 moved as one body. The undoped stacks' and crystalline oxides' values were calculated beforehand in our DFT code, with the same PAW files. A threshold shift is the vacuum step of a blank, which is the same stack with a layer of HfO₂, less this stack's. The learned potential is poor for open 4f shells, so it melted Lu in place of Tm, and only the DFT relaxation tells the two apart. There Tm is trivalent, with its 4f electrons held in the core, so their levels are left out of the gap. In trials with C alone, no chain of bonds joined the silica to the hafnia in 12 of 16 cells. The shift of such a cell is that of two separate faces with the oxide between them, and not of a bonded gate stack. About half of the carbon was free CO₂.", "check_against_measurements": "This method missed its check: for six elements, differences between mean shifts were 0.32 V off, where 0.25 was allowed and predicting no change gives 0.44. That supports a large change's direction, and not its size. The other quantities are unchecked. No measured shift was compared for C. No measured shift was compared for Tm.", "limits": "There is no silicon channel, gate metal or fixed charge, and the layer was put at the interface by hand. The potentials have no explicit long-range electrostatics. PET-MAD's energies favour large dipoles more than r²SCAN's do, so it probably exaggerates differences between layers. The slab's free faces can set its gap. The melt's height is fixed by an assumed volume for each oxide, which the added thickness mostly repeats.", "note": "This is one small glass. Its step scatters from glass to glass by 0.6 to 1.2 V, depending on the layer, so only the mean of many is a prediction. A state's shares are as our DFT code divides it among the atoms, and another division would give other shares.", "caution": "Some of these results are doubtful; see the notes after them.", "zero_of_the_shifts": "The blank only adds HfO₂ to HfO₂, which should shift nothing, yet its vacuum step lies 0.26 ± 0.05 V from that of the stack with no layer, for an unknown cause. So the zero of these shifts is unsure by about that much, and those from the blank were mostly more negative than the measured ones.", "threshold_shift_of_all_cells_V": {"mean": -0.318, "standard_error": 0.092, "cells": 124, "mean_from_the_stack_with_no_layer": -0.047}, "r2SCAN": {"vacuum_step_hafnia_less_silica_eV": -0.378, "slab_gap_eV": 4.411, "highest_filled_state_shares": {"Si": 0.0, "O": 0.95, "Hf": 0.05, "Tm": 0.0, "C": 0.0}, "lowest_empty_state_shares": {"Si": 0.0, "O": 0.38, "Hf": 0.6, "Tm": 0.01, "C": 0.01}, "threshold_shift_V": -1.705, "largest_force_left_eV_per_angstrom": 0.239, "dopants": {"C": {"effective_coordination_number": 2.93, "oxygen_bond_angstrom": 1.283, "share_of_its_oxygens_on_Si": 0.0, "share_of_its_oxygens_on_Hf": 0.5}, "Tm": {"effective_coordination_number": 5.13, "oxygen_bond_angstrom": 2.196, "share_of_its_oxygens_on_Si": 0.31, "share_of_its_oxygens_on_Hf": 0.65}}, "Si_O_Si_bridges": 44, "oxygens_on_one_Si": 8, "O_O_bonds": 0}, "structure_from_the_learned_potentials": {"cell_angstrom": [10.5, 10.5, 29.0], "elements": "Si Si Si O O Si O Si O O O O O Si O Si O Si O O O Si O O Si O O O O O Si Si Si O Si Si O Si O O O O Si O Si O O O O O Si Si O O O Si Si O O O Si O O Si O O O O O O O O Hf O O O Hf O O O O O O O O O O O Hf Hf O O O O Hf O Hf Hf Hf Hf Hf O O O O Hf O Hf O Hf Hf O O O O Hf O O Hf O Hf Hf Hf O O Hf Hf O Hf Hf O O O O Hf O O O O O O O O O O O O Tm O O O O Tm Tm O Tm Tm O C C O O O O Tm", "tags": "100000100111101010100010000011111100110000011010001111111110111101101000122212212212222111111221112121211212122211211122211221112212212111221221111111111111111111111", "positions_angstrom": [[4.464, 5.961, 11.853], [4.351, 6.326, 8.736], [2.448, 8.462, 7.887], [2.838, 4.144, 6.047], [7.627, 9.33, 5.189], [5.653, 1.527, 7.637], [5.166, 0.765, 8.944], [7.677, 0.293, 5.884], [6.146, 0.677, 6.317], [10.437, 4.494, 12.479], [6.92, 8.518, 11.575], [3.96, 6.166, 10.324], [2.914, 8.85, 14.764], [7.079, 5.138, 5.99], [8.92, 10.379, 11.895], [1.261, 4.443, 6.297], [1.679, 4.164, 10.544], [0.442, 7.311, 6.238], [4.56, 9.376, 10.623], [1.574, 8.473, 6.504], [0.241, 3.421, 5.496], [9.214, 2.897, 5.812], [8.607, 6.199, 12.146], [8.537, 1.519, 5.153], [8.112, 7.9, 5.82], [5.745, 7.101, 8.578], [7.882, 7.853, 7.44], [10.353, 6.924, 7.689], [9.579, 4.257, 10.001], [0.732, 10.231, 10.758], [0.064, 7.64, 9.164], [9.647, 10.191, 10.499], [7.358, 6.979, 11.395], [0.407, 6.306, 10.009], [7.291, 6.694, 8.43], [4.309, 4.074, 6.726], [6.057, 0.603, 11.969], [4.067, 8.055, 14.007], [3.362, 9.729, 8.235], [4.557, 2.524, 7.038], [8.149, 4.062, 5.428], [8.451, 0.153, 7.302], [8.473, 1.536, 8.17], [9.482, 8.717, 9.74], [3.936, 10.459, 9.563], [7.405, 5.312, 7.581], [1.452, 8.431, 9.125], [3.285, 7.091, 7.802], [7.002, 2.208, 8.24], [9.685, 7.836, 5.385], [5.665, 9.574, 11.811], [9.131, 4.717, 11.512], [7.878, 6.604, 9.896], [4.338, 4.536, 12.602], [2.513, 0.426, 12.758], [1.759, 0.77, 11.423], [3.638, 3.87, 13.912], [9.056, 0.998, 9.609], [1.739, 3.738, 17.899], [4.376, 4.826, 8.16], [1.206, 3.573, 12.006], [6.066, 6.151, 11.848], [0.772, 2.065, 11.673], [0.582, 4.762, 9.478], [0.984, 4.418, 7.917], [2.888, 0.975, 10.239], [7.933, 2.164, 14.352], [9.368, 2.627, 7.41], [4.962, 9.209, 13.258], [7.318, 6.586, 5.255], [1.026, 5.926, 5.659], [5.529, 4.662, 5.8], [1.153, 9.838, 19.689], [3.788, 6.257, 22.024], [6.275, 1.01, 23.783], [3.788, 9.756, 22.026], [6.11, 2.72, 19.623], [6.318, 6.257, 21.827], [1.071, 6.253, 21.848], [0.154, 0.424, 15.43], [6.274, 4.508, 23.781], [3.476, 1.003, 23.844], [4.901, 0.953, 20.09], [8.715, 8.005, 23.847], [1.03, 4.503, 23.804], [6.275, 8.013, 23.777], [9.045, 2.75, 22.032], [5.166, 4.511, 20.178], [6.208, 9.82, 19.692], [8.942, 0.487, 18.57], [5.46, 7.937, 20.118], [9.999, 2.164, 17.866], [2.857, 0.642, 16.327], [6.317, 9.764, 21.823], [2.327, 6.254, 23.427], [10.498, 9.767, 18.055], [10.41, 6.296, 19.596], [6.289, 6.147, 19.696], [10.162, 1.002, 22.327], [6.239, 2.355, 15.843], [7.568, 9.755, 23.411], [5.23, 9.864, 17.934], [1.072, 9.755, 21.846], [4.443, 2.576, 14.468], [10.406, 4.398, 20.213], [2.327, 2.752, 23.427], [5.299, 2.346, 17.69], [10.16, 4.502, 22.329], [10.247, 3.718, 15.191], [7.568, 6.254, 23.414], [2.327, 9.754, 23.428], [9.044, 9.753, 22.03], [10.472, 8.181, 20.245], [10.263, 0.912, 20.156], [6.32, 2.753, 21.824], [0.827, 2.767, 19.313], [2.593, 9.43, 18.389], [8.34, 8.371, 15.573], [7.568, 2.751, 23.413], [3.475, 8.004, 23.843], [4.906, 4.506, 22.308], [4.925, 5.772, 16.171], [3.674, 0.66, 18.1], [1.072, 2.748, 21.845], [3.79, 2.755, 22.028], [8.227, 5.151, 17.579], [9.549, 1.918, 15.836], [2.199, 1.261, 19.398], [4.905, 8.008, 22.305], [4.908, 1.006, 22.307], [1.974, 6.596, 19.091], [1.031, 8.005, 23.804], [8.714, 4.501, 23.845], [6.383, 6.098, 17.575], [10.161, 8.004, 22.329], [10.175, 5.645, 17.701], [7.727, 9.317, 18.498], [3.883, 6.159, 18.023], [1.032, 1.006, 23.804], [8.718, 1.001, 23.846], [7.467, 4.011, 19.045], [9.045, 6.254, 22.035], [3.474, 4.506, 23.842], [5.735, 0.483, 15.346], [5.083, 7.417, 15.136], [3.688, 7.001, 12.837], [2.14, 6.892, 16.883], [1.173, 4.892, 16.28], [3.29, 4.856, 15.203], [7.96, 3.535, 16.433], [6.054, 4.461, 15.194], [10.388, 7.475, 15.498], [3.753, 0.481, 14.39], [7.83, 1.546, 12.292], [8.562, 6.165, 15.587], [1.353, 9.4, 16.297], [8.273, 4.373, 14.331], [7.92, 0.895, 16.777], [9.138, 7.39, 15.541], [2.658, 6.572, 18.024], [2.18, 3.512, 13.285], [8.024, 3.706, 12.105], [7.42, 1.115, 19.738], [8.3, 6.404, 19.369], [6.802, 9.55, 16.477]]}, "structure_after_r2SCAN": {"cell_angstrom": [10.5, 10.5, 29.0], "elements": "Si Si Si O O Si O Si O O O O O Si O Si O Si O O O Si O O Si O O O O O Si Si Si O Si Si O Si O O O O Si O Si O O O O O Si Si O O O Si Si O O O Si O O Si O O O O O O O O Hf O O O Hf O O O O O O O O O O O Hf Hf O O O O Hf O Hf Hf Hf Hf Hf O O O O Hf O Hf O Hf Hf O O O O Hf O O Hf O Hf Hf Hf O O Hf Hf O Hf Hf O O O O Hf O O O O O O O O O O O O Tm O O O O Tm Tm O Tm Tm O C C O O O O Tm", "tags": "100000100111101010100010000011111100110000011010001111111110111101101000122212212212222111111221112121211212122211211122211221112212212111221221111111111111111111111", "positions_angstrom": [[4.511, 5.769, 11.794], [4.351, 6.326, 8.736], [2.448, 8.462, 7.887], [2.838, 4.144, 6.047], [7.627, 9.33, 5.189], [5.653, 1.527, 7.637], [5.204, 0.729, 8.931], [7.677, 0.293, 5.884], [6.146, 0.677, 6.317], [10.486, 4.404, 12.429], [6.969, 8.415, 11.528], [3.97, 6.12, 10.31], [2.932, 8.584, 14.669], [7.079, 5.138, 5.99], [9.003, 10.263, 11.871], [1.261, 4.443, 6.297], [1.717, 4.111, 10.5], [0.442, 7.311, 6.238], [4.592, 9.249, 10.524], [1.574, 8.473, 6.504], [0.241, 3.421, 5.496], [9.214, 2.897, 5.812], [8.649, 6.106, 12.119], [8.537, 1.519, 5.153], [8.112, 7.9, 5.82], [5.745, 7.101, 8.578], [7.882, 7.853, 7.44], [10.353, 6.924, 7.689], [9.61, 4.199, 9.96], [0.737, 10.287, 10.483], [0.083, 7.597, 9.168], [9.651, 10.139, 10.437], [7.398, 6.874, 11.38], [0.414, 6.266, 10.015], [7.291, 6.694, 8.43], [4.309, 4.074, 6.726], [6.045, 0.434, 11.907], [4.107, 7.803, 13.953], [3.362, 9.729, 8.235], [4.557, 2.524, 7.038], [8.149, 4.062, 5.428], [8.451, 0.153, 7.302], [8.473, 1.536, 8.17], [9.48, 8.671, 9.692], [3.982, 10.415, 9.559], [7.405, 5.312, 7.581], [1.48, 8.363, 9.138], [3.285, 7.091, 7.802], [7.002, 2.208, 8.24], [9.685, 7.836, 5.385], [5.672, 9.407, 11.739], [9.173, 4.64, 11.479], [7.91, 6.534, 9.872], [4.447, 4.276, 12.402], [2.382, 0.169, 12.671], [1.749, 0.688, 11.338], [3.771, 3.624, 13.74], [8.955, 0.977, 9.64], [1.859, 3.251, 17.778], [4.376, 4.826, 8.16], [1.244, 3.48, 11.943], [6.098, 6.052, 11.813], [0.776, 1.991, 11.593], [0.605, 4.73, 9.473], [0.984, 4.418, 7.917], [2.978, 0.946, 10.271], [7.927, 1.93, 14.161], [9.368, 2.627, 7.41], [4.93, 8.958, 13.127], [7.318, 6.586, 5.255], [1.026, 5.926, 5.659], [5.529, 4.662, 5.8], [1.157, 9.407, 19.461], [3.809, 5.799, 21.798], [6.296, 0.553, 23.557], [3.809, 9.299, 21.8], [6.135, 2.299, 19.414], [6.338, 5.8, 21.6], [1.091, 5.795, 21.621], [0.152, 0.172, 15.218], [6.295, 4.051, 23.554], [3.497, 0.546, 23.618], [4.919, 0.518, 19.864], [8.736, 7.547, 23.62], [1.051, 4.046, 23.577], [6.296, 7.556, 23.55], [9.066, 2.292, 21.806], [5.156, 4.035, 19.998], [6.223, 9.379, 19.457], [8.932, 0.103, 18.323], [5.511, 7.508, 19.912], [10.009, 1.792, 17.679], [2.841, 0.403, 16.165], [6.338, 9.306, 21.596], [2.348, 5.796, 23.201], [10.486, 9.38, 17.841], [10.515, 5.841, 19.414], [6.261, 5.667, 19.454], [10.183, 0.544, 22.1], [6.273, 2.031, 15.673], [7.589, 9.298, 23.185], [5.218, 9.456, 17.715], [1.093, 9.298, 21.62], [4.535, 2.293, 14.239], [10.41, 3.933, 19.994], [2.348, 2.295, 23.2], [5.308, 1.947, 17.496], [10.18, 4.044, 22.103], [10.277, 3.408, 15.036], [7.589, 5.797, 23.187], [2.348, 9.297, 23.201], [9.065, 9.295, 21.804], [10.534, 7.728, 20.006], [10.265, 0.469, 19.934], [6.34, 2.296, 21.598], [0.855, 2.306, 19.156], [2.578, 9.04, 18.116], [8.431, 8.109, 15.291], [7.588, 2.294, 23.187], [3.496, 7.546, 23.617], [4.927, 4.049, 22.081], [4.968, 5.542, 16.088], [3.69, 0.284, 17.925], [1.093, 2.291, 21.618], [3.811, 2.298, 21.802], [8.335, 4.872, 17.408], [9.531, 1.636, 15.652], [2.219, 0.795, 19.25], [4.926, 7.55, 22.079], [4.928, 0.549, 22.08], [2.175, 6.096, 18.983], [1.052, 7.548, 23.578], [8.735, 4.044, 23.618], [6.56, 5.909, 17.322], [10.182, 7.547, 22.103], [10.337, 5.264, 17.51], [7.726, 8.928, 18.229], [4.242, 5.696, 18.155], [1.052, 0.548, 23.578], [8.738, 0.543, 23.619], [7.353, 3.717, 18.788], [9.066, 5.796, 21.808], [3.495, 4.048, 23.616], [5.726, 0.175, 15.163], [5.171, 7.236, 15.074], [3.702, 6.681, 12.864], [2.645, 6.22, 16.784], [1.324, 4.416, 16.156], [3.422, 4.541, 15.049], [7.982, 3.236, 16.279], [6.083, 4.244, 15.068], [10.509, 7.296, 15.44], [3.736, 0.237, 14.253], [7.828, 1.437, 12.08], [8.735, 5.922, 15.444], [1.312, 9.166, 16.095], [8.276, 4.156, 14.245], [7.902, 0.563, 16.547], [9.26, 7.161, 15.387], [2.98, 6.023, 18.026], [2.268, 3.343, 13.164], [8.055, 3.622, 12.021], [7.442, 0.705, 19.52], [8.402, 5.954, 19.184], [6.762, 9.153, 16.222]]}, "notes_on_the_results": {"known_limit": "Where our DFT code holds a lanthanide's 4f shell in the core, it uses pslibrary's PAW files with an added f projector. That projector was set by agreement with VASP, so a repeat in VASP isn't wholly independent. "}, "run_times": ["melt and quench of 2 cells with the learned potential PET-MAD, 64 runs (165 atoms): 2,733 to 6,020 s each on 4 vCPUs (AMD EPYC).", "r²SCAN relaxation in our DFT code, 126 runs (165 atoms): 150 to 1,183 s each on 16 vCPUs (AMD EPYC, Intel Xeon).", "HSE06 single point in our DFT code, 4 runs (165 atoms): 540 to 1,807 s each on 16 vCPUs (AMD EPYC, Intel Xeon)."]}